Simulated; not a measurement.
{"material": "amorphous SiO₂/largely crystalline HfO₂ with an oxide layer of 50% Sr and 50% V", "family": "dipole layers between amorphous silica and largely crystalline hafnia", "design": {"dopant": "V", "codopant": "Sr", "share": 50}, "added_cations_1e14_per_cm2": {"Sr": 3.63, "V": 3.63}, "method": "Learned potentials made this structure. NEP89 quenched the two films, and PET-MAD relaxed them, and then, with every mass set to 25 u, melted the middle of the stack at 5000 K, held it at 3200 K for 4.5 ps, cooled it to 1400 K in 9 ps and then to 100 K, and relaxed it. r²SCAN at 500 eV (PAW, Γ point, dipole correction) then relaxed it for up to 12 steps, towards 0.12 eV/Å. Atoms tagged 0 stayed where the potentials put them, and those tagged 2 moved as one body. The undoped stacks' and crystalline oxides' values were calculated beforehand in the DFT code, with the same PAW files. A threshold shift is the vacuum step of a blank, which is the same stack with a layer of HfO₂, less this stack's.", "check_against_measurements": "This method missed its check: for six elements, differences between mean shifts were 0.32 V off, where 0.25 was allowed and predicting no change gives 0.44. That supports a large change's direction, and not its size. The other quantities are unchecked. Measured with Sr alone, in other stacks: the most negative of five caps of unknown dose (Kirsch et al., Applied Physics Letters, 2008), whose shifts were 0.25 to 0.6 V in size (Sivasubramani et al., VLSI Symposium 2007). No measured shift was compared for V.", "limits": "There is no silicon channel, gate metal or fixed charge, and the layer was put at the interface by hand. The potentials have no explicit long-range electrostatics. PET-MAD's energies favour large dipoles more than r²SCAN's do, so it probably exaggerates differences between layers. The slab's free faces can set its gap. The melt's height is fixed by an assumed volume for each oxide, which the added thickness mostly repeats.", "note": "This is one small glass. Its step scatters from glass to glass by 0.6 to 1.2 V, depending on the layer, so only the mean of many is a prediction. A state's shares are as the DFT code divides it among the atoms, and another division would give other shares.", "zero_of_the_shifts": "The blank only adds HfO₂ to HfO₂, which should shift nothing, yet its vacuum step lies 0.26 ± 0.05 V from that of the stack with no layer, for an unknown cause. So the zero of these shifts is unsure by about that much, and those from the blank were mostly more negative than the measured ones.", "threshold_shift_of_all_cells_V": {"mean": -0.648, "standard_error": 0.08, "cells": 126, "mean_from_the_stack_with_no_layer": -0.387}, "r2SCAN": {"vacuum_step_hafnia_less_silica_eV": -2.009, "slab_gap_eV": 1.476, "highest_filled_state_shares": {"O": 0.94, "Si": 0.04, "Hf": 0.0, "Sr": 0.02, "V": 0.0}, "lowest_empty_state_shares": {"O": 0.27, "Si": 0.0, "Hf": 0.02, "Sr": 0.0, "V": 0.71}, "threshold_shift_V": 0.993, "largest_force_left_eV_per_angstrom": 0.108, "dopants": {"Sr": {"effective_coordination_number": 4.73, "oxygen_bond_angstrom": 2.502, "share_of_its_oxygens_on_Si": 0.45, "share_of_its_oxygens_on_Hf": 0.55}, "V": {"effective_coordination_number": 3.84, "oxygen_bond_angstrom": 1.733, "share_of_its_oxygens_on_Si": 0.25, "share_of_its_oxygens_on_Hf": 0.5}}, "Si_O_Si_bridges": 42, "oxygens_on_one_Si": 13, "O_O_bonds": 0}, "structure_from_the_learned_potentials": {"cell_angstrom": [10.5, 10.5, 30.0], "elements": "O Si O O O Si Si Si Si O O Si O O O O Si O O O O O O Si O Si O O O O O Si O O O O Si O O Si O O Si O Si Si O O O Si Si Si Si O Si Si O Si O O O Si Si O O O O O O O O O O Hf O O O Hf Hf Hf O O O Hf O O O O Hf Hf Hf Hf O Hf Hf O O O O O Hf Hf O O O Hf Hf Hf O O O O O O O Hf O O O O O O O Hf O O Hf Hf Hf O O Hf O O O O Hf O O O O O O Hf Sr V O O V O V Sr V O O O O Sr Sr O O O O O O O", "tags": "1001110111111100000110001101011101111010101110000101000111010000011100012222111221212111111121221122212122212222111211122112121221112211221122121111111111111111111111", "positions_angstrom": [[4.217, 10.492, 12.295], [4.524, 10.298, 6.113], [1.972, 4.996, 6.659], [3.095, 0.019, 9.93], [3.412, 9.052, 18.815], [3.817, 4.338, 12.367], [3.104, 3.962, 7.229], [0.501, 8.634, 17.183], [5.574, 9.726, 11.57], [0.858, 8.335, 10.7], [7.052, 3.755, 18.735], [0.777, 8.818, 12.274], [2.389, 1.969, 11.434], [7.894, 2.538, 10.274], [4.598, 0.019, 7.751], [3.506, 0.895, 5.45], [0.924, 6.164, 7.124], [7.426, 4.479, 6.506], [9.435, 8.549, 8.823], [4.476, 5.811, 12.69], [9.529, 8.946, 16.804], [1.912, 10.171, 7.055], [0.801, 6.593, 8.694], [9.848, 1.529, 6.457], [1.492, 7.863, 13.299], [8.439, 6.166, 11.845], [3.828, 8.836, 5.889], [6.183, 0.73, 11.009], [4.62, 3.964, 6.562], [2.202, 4.571, 11.865], [4.853, 6.233, 10.102], [10.388, 7.546, 9.69], [3.237, 8.404, 8.408], [8.584, 4.553, 11.634], [8.898, 6.562, 13.339], [3.425, 6.478, 18.889], [2.867, 0.379, 11.482], [7.57, 10.186, 7.706], [8.423, 1.036, 12.422], [2.565, 8.672, 6.933], [9.71, 9.195, 12.6], [9.697, 3.078, 6.864], [7.72, 1.1, 10.926], [7.019, 9.334, 12.359], [8.428, 6.322, 14.887], [2.15, 1.126, 6.333], [9.974, 0.565, 7.77], [9.91, 5.659, 6.74], [6.497, 2.114, 7.093], [4.722, 4.689, 9.587], [7.138, 0.727, 6.523], [8.362, 9.963, 13.014], [8.919, 4.444, 7.212], [8.658, 4.427, 8.831], [4.135, 9.626, 9.036], [8.922, 3.753, 10.262], [5.336, 9.168, 9.99], [5.298, 6.736, 11.596], [6.092, 4.233, 8.708], [1.589, 10.256, 12.239], [2.488, 2.455, 7.229], [8.942, 10.105, 8.589], [6.124, 3.7, 7.165], [1.508, 7.546, 6.45], [8.492, 1.073, 5.678], [9.372, 6.726, 10.658], [8.673, 0.11, 10.077], [4.896, 8.189, 12.16], [3.309, 4.565, 8.694], [6.03, 0.002, 5.577], [0.724, 1.404, 5.6], [4.57, 3.833, 10.98], [3.625, 2.603, 22.732], [5.375, 3.719, 23.013], [0.128, 5.13, 22.532], [5.368, 5.09, 24.482], [1.83, 9.142, 20.917], [6.974, 10.181, 20.3], [6.98, 5.184, 20.235], [7.128, 1.136, 24.123], [7.126, 10.38, 22.541], [8.908, 9.616, 20.771], [1.874, 10.34, 24.495], [5.407, 2.436, 19.204], [7.122, 7.854, 22.724], [5.305, 9.045, 20.818], [5.318, 1.088, 20.743], [9.825, 6.172, 15.796], [1.913, 7.651, 19.419], [0.215, 10.486, 20.376], [1.666, 2.771, 19.194], [2.743, 0.1, 17.335], [3.613, 5.13, 22.532], [8.636, 2.386, 18.207], [8.879, 3.718, 23.016], [8.872, 5.093, 24.483], [5.833, 10.308, 16.255], [8.221, 10.194, 14.587], [8.88, 10.341, 24.493], [5.376, 10.341, 24.496], [5.373, 8.971, 23.023], [3.61, 5.17, 20.422], [3.622, 10.379, 22.539], [1.875, 6.298, 20.874], [0.128, 2.603, 22.734], [3.619, 6.381, 24.117], [1.876, 3.721, 23.02], [7.692, 9.429, 16.363], [0.127, 10.381, 22.535], [0.121, 7.855, 22.727], [5.379, 2.283, 24.543], [1.868, 7.534, 24.547], [10.101, 6.78, 20.134], [5.303, 6.324, 20.528], [5.432, 3.835, 20.81], [3.627, 1.134, 24.123], [10.154, 1.74, 19.435], [1.743, 9.135, 16.268], [0.557, 4.639, 18.906], [1.878, 2.283, 24.55], [5.373, 7.531, 24.545], [4.962, 7.346, 16.845], [1.992, 1.138, 20.354], [7.12, 6.384, 24.112], [8.996, 4.436, 20.79], [7.118, 5.129, 22.528], [3.714, 10.403, 20.416], [8.873, 8.971, 23.019], [0.127, 1.132, 24.123], [8.353, 1.162, 16.783], [6.062, 1.865, 14.492], [5.332, 7.66, 18.694], [7.129, 2.604, 22.729], [8.869, 7.533, 24.544], [7.277, 1.35, 19.298], [1.75, 3.862, 20.949], [1.871, 8.971, 23.02], [3.621, 7.854, 22.733], [4.062, 0.946, 18.614], [3.553, 3.586, 19.046], [1.872, 5.091, 24.494], [8.877, 2.284, 24.55], [6.803, 9.178, 18.53], [0.121, 6.385, 24.117], [3.498, 8.143, 14.334], [1.192, 3.174, 11.718], [7.686, 4.898, 15.005], [7.578, 7.565, 15.504], [0.163, 5.242, 17.011], [0.798, 9.491, 18.613], [5.272, 1.342, 15.812], [5.97, 5.141, 16.613], [0.107, 5.306, 20.572], [0.003, 3.306, 10.424], [1.64, 1.717, 17.432], [1.543, 4.761, 16.323], [9.61, 3.831, 17.005], [8.405, 2.517, 14.482], [2.08, 2.748, 15.052], [0.436, 2.89, 13.169], [5.422, 2.587, 17.025], [0.787, 7.102, 17.732], [6.929, 6.362, 18.649], [6.89, 6.522, 11.654], [3.773, 3.494, 13.69], [3.532, 0.841, 15.63]]}, "structure_after_r2SCAN": {"cell_angstrom": [10.5, 10.5, 30.0], "elements": "O Si O O O Si Si Si Si O O Si O O O O Si O O O O O O Si O Si O O O O O Si O O O O Si O O Si O O Si O Si Si O O O Si Si Si Si O Si Si O Si O O O Si Si O O O O O O O O O O Hf O O O Hf Hf Hf O O O Hf O O O O Hf Hf Hf Hf O Hf Hf O O O O O Hf Hf O O O Hf Hf Hf O O O O O O O Hf O O O O O O O Hf O O Hf Hf Hf O O Hf O O O O Hf O O O O O O Hf Sr V O O V O V Sr V O O O O Sr Sr O O O O O O O", "tags": "1001110111111100000110001101011101111010101110000101000111010000011100012222111221212111111121221122212122212222111211122112121221112211221122121111111111111111111111", "positions_angstrom": [[4.25, 10.448, 12.276], [4.524, 10.298, 6.113], [1.972, 4.996, 6.659], [3.093, 0.014, 9.928], [3.735, 8.879, 18.597], [3.907, 4.292, 12.365], [3.104, 3.962, 7.229], [0.774, 8.466, 16.971], [5.614, 9.711, 11.544], [0.903, 8.329, 10.65], [7.362, 3.616, 18.483], [0.821, 8.765, 12.23], [2.424, 1.94, 11.497], [7.937, 2.506, 10.239], [4.598, 0.019, 7.751], [3.506, 0.895, 5.45], [0.924, 6.164, 7.124], [7.426, 4.479, 6.506], [9.435, 8.549, 8.823], [4.534, 5.784, 12.676], [9.816, 8.835, 16.598], [1.912, 10.171, 7.055], [0.801, 6.593, 8.694], [9.848, 1.529, 6.457], [1.516, 7.777, 13.231], [8.499, 6.117, 11.78], [3.828, 8.836, 5.889], [6.208, 0.727, 11.016], [4.62, 3.964, 6.562], [2.27, 4.527, 11.921], [4.878, 6.218, 10.087], [10.402, 7.554, 9.665], [3.237, 8.404, 8.408], [8.65, 4.508, 11.597], [9.052, 6.518, 13.232], [3.77, 6.301, 18.674], [2.894, 0.342, 11.485], [7.57, 10.186, 7.706], [8.493, 0.994, 12.387], [2.565, 8.672, 6.933], [9.753, 9.135, 12.505], [9.697, 3.078, 6.864], [7.745, 1.086, 10.919], [7.059, 9.311, 12.324], [8.681, 6.177, 14.77], [2.15, 1.126, 6.333], [9.974, 0.565, 7.77], [9.91, 5.659, 6.74], [6.497, 2.114, 7.093], [4.729, 4.68, 9.567], [7.138, 0.727, 6.523], [8.427, 9.914, 12.945], [8.919, 4.444, 7.212], [8.658, 4.427, 8.831], [4.135, 9.626, 9.036], [8.97, 3.713, 10.226], [5.356, 9.178, 9.965], [5.357, 6.699, 11.567], [6.092, 4.233, 8.708], [1.632, 10.211, 12.256], [2.488, 2.455, 7.229], [8.942, 10.105, 8.589], [6.124, 3.7, 7.165], [1.508, 7.546, 6.45], [8.492, 1.073, 5.678], [9.386, 6.702, 10.588], [8.681, 0.081, 10.079], [4.957, 8.154, 12.112], [3.309, 4.565, 8.694], [6.03, 0.002, 5.577], [0.724, 1.404, 5.6], [4.603, 3.813, 10.952], [3.976, 2.382, 22.496], [5.727, 3.499, 22.777], [0.48, 4.909, 22.295], [5.72, 4.87, 24.246], [2.174, 8.929, 20.688], [7.328, 10.037, 20.105], [7.33, 4.996, 20.014], [7.479, 0.916, 23.887], [7.477, 10.159, 22.305], [9.252, 9.424, 20.548], [2.226, 10.119, 24.259], [5.745, 2.254, 18.977], [7.474, 7.633, 22.488], [5.659, 8.852, 20.582], [5.642, 0.897, 20.514], [10.122, 6.005, 15.59], [2.236, 7.452, 19.184], [0.555, 10.293, 20.153], [2.028, 2.547, 18.978], [3.079, -0.094, 17.103], [3.965, 4.91, 22.296], [8.993, 2.272, 18.065], [9.23, 3.497, 22.78], [9.223, 4.872, 24.247], [6.088, 10.197, 16.124], [8.359, 10.087, 14.523], [9.232, 10.12, 24.257], [5.727, 10.12, 24.26], [5.724, 8.75, 22.787], [3.948, 4.975, 20.189], [3.974, 10.158, 22.303], [2.201, 6.092, 20.635], [0.479, 2.382, 22.498], [3.97, 6.161, 23.881], [2.227, 3.5, 22.784], [7.913, 9.221, 16.254], [0.478, 10.16, 22.299], [0.473, 7.634, 22.491], [5.73, 2.062, 24.306], [2.219, 7.313, 24.31], [10.441, 6.556, 19.878], [5.637, 6.119, 20.328], [5.774, 3.634, 20.582], [3.978, 0.913, 23.887], [10.526, 1.558, 19.247], [2.027, 8.963, 16.066], [0.928, 4.436, 18.669], [2.23, 2.062, 24.314], [5.725, 7.31, 24.309], [5.306, 7.273, 16.711], [2.34, 0.936, 20.161], [7.472, 6.163, 23.876], [9.351, 4.2, 20.55], [7.47, 4.908, 22.291], [4.045, 10.211, 20.186], [9.225, 8.75, 22.783], [0.479, 0.911, 23.887], [8.666, 1.083, 16.665], [6.302, 1.674, 14.246], [5.682, 7.506, 18.561], [7.481, 2.383, 22.493], [9.22, 7.312, 24.308], [7.652, 1.238, 19.178], [2.094, 3.657, 20.715], [2.223, 8.75, 22.784], [3.972, 7.633, 22.497], [4.355, 0.797, 18.403], [3.896, 3.417, 18.813], [2.224, 4.87, 24.257], [9.228, 2.063, 24.314], [7.135, 9.056, 18.341], [0.473, 6.164, 23.88], [3.578, 7.919, 14.195], [1.231, 3.166, 11.69], [7.936, 4.758, 14.875], [7.83, 7.375, 15.452], [0.5, 5.08, 16.773], [1.105, 9.283, 18.411], [5.527, 1.198, 15.583], [6.201, 5.032, 16.434], [0.467, 5.09, 20.326], [0.061, 3.272, 10.378], [1.944, 1.502, 17.218], [1.868, 4.604, 16.054], [9.97, 3.666, 16.783], [8.63, 2.431, 14.424], [2.225, 2.483, 14.867], [0.461, 2.868, 13.127], [5.716, 2.441, 16.792], [1.093, 6.924, 17.497], [7.3, 6.239, 18.487], [6.942, 6.465, 11.653], [3.952, 3.422, 13.669], [3.792, 0.671, 15.402]]}, "run_times": ["melt and quench of 2 cells with the learned potential PET-MAD, 64 runs (166 atoms): 2,007 to 5,670 s each on 4 vCPUs (AMD EPYC, Intel Xeon).", "r²SCAN relaxation, 128 runs (166 atoms): 115 to 1,144 s each on 16 vCPUs (AMD EPYC, Intel Xeon).", "HSE06 single point, 4 runs (166 atoms): 723 to 1,045 s each on 16 vCPUs (AMD EPYC, Intel Xeon)."]}